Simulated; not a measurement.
{"formula": "Zn", "space_group": "P6_3/mmc", "property": "electric field gradients and quadrupole couplings", "method": {"name": "r²SCAN", "program": "dft", "known_error": "In our tests on 74 crystals, 83 quadrupole couplings of various elements lay typically 10% from the measured ones, and within 25% four times in five, though small ones can be far off."}, "notes": ["The gradients are for atoms at rest. Vzz is the tensor's principal value of largest size. A coupling is the size of eQVzz/h, for the isotope's tabulated quadrupole moment Q (Stone, IAEA, INDC(NDS)-0833, 2021). A site's number counts its element's sites in the structure's order.", "The remaining notes are on the crystal's structure and ground state.", "A crystal with this formula and space group has been made, but this one began from another, predicted structure, and needn't have the same arrangement of atoms."], "structure": {"cell": {"a": 2.587, "c": 10.124}, "sites": [["Zn", "2a", 0, 0, 0], ["Zn", "2c", "1/3", "2/3", 0.25]], "relaxed_in": "r²SCAN", "starting_structure": "a calculated one from the Alexandria database"}, "values": {"sites": {"Zn1": {"Vzz_1e21_V_per_m2": 6.02, "asymmetry": 0.0, "Vzz_axis": "along c", "isotope": "67Zn", "quadrupole_coupling_size_MHz": 17.7, "highest_NQR_line_MHz": 5.32}, "Zn2": {"Vzz_1e21_V_per_m2": 6.06, "asymmetry": 0.0, "Vzz_axis": "along c", "isotope": "67Zn", "quadrupole_coupling_size_MHz": 17.9, "highest_NQR_line_MHz": 5.37}}}, "ground_state": {"method": "r²SCAN", "program": "dft", "energy_above_hull_meV_per_atom": 9, "magnetic_order": "none"}, "notes_on_the_results": {"notes": ["The remaining notes are on the crystal's structure and ground state.", "The crystal lies 9 meV per atom above another structure of this formula, a measured one (COD 9008522) in space group P6_3/mmc too but with its atoms arranged differently."]}, "run_times": {"this_property": ["r²SCAN single point with electric field gradients (4 atoms, 20,339 k-points): 19 s on 16 vCPUs (AMD EPYC).", "r²SCAN single point with electric field gradients (4 atoms, 7,688 k-points): 17 s on 4 vCPUs (Intel Xeon).", "Together these used 6.2 vCPU-minutes."]}}